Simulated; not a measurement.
{"material": "Fm-3m VN(100) on Fm-3m Rh₂P(100)", "family": "joints between two conductors", "design": {"substrate": "Rh2P", "film": "VN", "fit": 1}, "method": "One abrupt interface between two stoichiometric slabs in vacuum, at 0 K, with the film strained to the substrate. Indices are on the axes of each space group's standard setting. Each crystal was relaxed beforehand in r²SCAN+rVV10 in VASP. The learned potential PET-MAD ranked its faces and endings, and with D3 chose the arrangement, and but for magnetic metals and some other magnets set the film's thinning and inner displacements and each slab's far face, which DFT holds as they are. r²SCAN+rVV10 in our DFT code (PAW, 480 eV, dipole correction) relaxed up to 6 Å on each side of the interface, and the same atoms of each slab alone, for up to three pairs of endings. The values are those of the pair with the highest work of separation less the cost of its two cuts, which is the potential's.", "check_against_measurements": {"summary": "The works were compared with published values for 30 pairs. The 6 pairs of solid elements, whose values rest on estimated surface energies, were 0.27 J/m² off (root mean square), but the 24 of a metal on a carbide, nitride or boride, mostly measured as liquid drops and then raised by 28% (the median by which the solid metals' calculated surface energies exceed their liquids' measured surface tensions), were 1.3 J/m² too high on average, and their differences hardly beat predicting none (1.15 against 1.26 J/m²). The work functions of 41 faces, nearly all of elements, were 0.31 eV off, and 0.11 eV too low on average. Works between other compounds, and the distance, are unchecked. About a fifth of the library was added after this comparison: most of its magnets, ordered alloys and semimetals, every crystal of over 24 atoms, and those with Pr, Nd or a noble gas.", "properties": {"work of separation": {"bar": "missed, with an error in a change of 1.18 J/m², against a bar of 0.45 and 1.44 for predicting no change", "least_change_taken_as_resolved": "1.45 J/m²"}, "contact potential": {"bar": "missed, with an error in a change of 0.41 eV, against a bar of 0.30 and 0.82 for predicting no change", "least_change_taken_as_resolved": "0.45 eV"}}}, "warnings": ["Nothing tests whether the two crystals would react, or whether this interface could be grown. Other faces, endings or oxygen contents can give very different values."], "substrate": {"formula": "Rh2P", "space_group": "Fm-3m", "lattice_lengths_A": [5.498, 5.498, 5.498], "face": "(100)", "cells_in_the_ending": 1, "outer_planes_before_relaxing": "Rh₂, P at 1.4 Å, Rh₂ at 2.7 Å", "bare_work_function_eV": 4.63}, "film": {"formula": "VN", "space_group": "Fm-3m", "lattice_lengths_A": [4.099, 4.099, 4.099], "face": "(100)", "cells_in_the_ending": 1, "outer_planes_before_relaxing": "VN, VN at 2.0 Å", "note": "The lattice lengths are the unstrained crystal's, and the bare levels the strained film's.", "bare_work_function_eV": 3.77}, "fit": "9 cells of VN(100) on 5 of Rh₂P(100), with [01-1] along [01-3], in 75.6 Å² and 183 atoms; the film is strained by +0.0% and +0.0% in the plane and +0.2% along its normal", "values": {"work_of_separation_J_per_m2": 2.94, "shortest_distance_across_A": 2.09, "contact_potential_eV": -0.86}, "standard_errors": {}, "definitions": {"work_of_separation_J_per_m2": "The energy to part the interface into two relaxed slabs, with the film still strained.", "shortest_distance_across_A": "The shortest distance between an atom of the substrate and one of the film.", "contact_potential_eV": "The film's work function less the substrate's, on the bare faces that join."}, "search": ["the learned potential PET-MAD, with D3's dispersion, relaxed 32 placings of 2 pairs of endings, and has a work of separation of 3.25 J/m² for this one", "Rh₂P ends, before relaxing and in one cell of its face, in Rh₂, P at 1.4 Å, Rh₂ at 2.7 Å", "VN ends, before relaxing and in one cell of its face, in VN, VN at 2.0 Å"], "other_endings": [], "bonding": "shortest distance across 2.09 Å (N–Rh, the film's atom first); contacts within 1.17 times their covalent radii and 0.7 Å of both atoms' shortest: N–Rh 11.9 per nm² at 2.09–2.27 Å, V–Rh 22.5 per nm² at 2.43–2.77 Å", "structure": {"cell_A": [[3.888, 7.775, 0.0], [-7.775, 3.888, 0.0], [0.0, 0.0, 38.4]], "symbols": "P Rh Rh P Rh Rh P Rh Rh P Rh Rh P Rh Rh P Rh Rh P Rh Rh P Rh Rh P Rh Rh P Rh Rh P Rh Rh P Rh Rh P Rh Rh P Rh Rh P Rh Rh P Rh Rh P Rh Rh P Rh Rh P Rh Rh P Rh Rh P Rh Rh P Rh Rh P Rh Rh P Rh Rh P Rh Rh V N V N V N V N V N V N V N V N V N V N V N V N V N V N V N V N V N V N V N V N V N V N V N V N V N V N V N V N V N V N V N V N V N V N V N V N V N V N V N V N V N V N V N V N V N V N V N V N V N V N V N V N V N V N", "substrate_atoms": 75, "positions_from_the_learned_potential_A": [[-1.94, 5.83, 6.92], [-3.89, 5.83, 8.13], [-1.94, 7.78, 8.13], [-3.89, 3.89, 9.52], [-1.94, 3.89, 10.88], [-3.89, 5.83, 10.88], [-1.94, 5.83, 12.24], [-3.89, 5.83, 13.62], [-1.94, 3.89, 13.62], [-3.9, 3.89, 14.97], [-1.95, 3.89, 16.24], [0.02, 5.82, 16.34], [-1.87, 5.87, 17.66], [-3.71, 5.88, 19.08], [-1.89, 3.88, 18.84], [-1.94, 9.72, 6.92], [-3.89, 9.72, 8.13], [-5.83, 3.89, 8.13], [-3.89, 7.78, 9.52], [-1.94, 7.77, 10.88], [-3.89, 9.72, 10.88], [-1.94, 9.72, 12.24], [-3.89, 9.72, 13.62], [-1.94, 7.78, 13.62], [-3.88, 7.78, 14.98], [-1.94, 7.79, 16.36], [-0.02, 9.72, 16.35], [-1.96, 9.78, 17.74], [-3.89, 9.72, 19.12], [-1.73, 7.83, 19.07], [-5.83, 5.83, 6.92], [0.0, 1.94, 8.13], [-5.83, 7.78, 8.13], [-7.77, 3.89, 9.52], [-5.83, 3.89, 10.88], [-0.0, 1.94, 10.88], [-5.83, 5.83, 12.24], [0.0, 1.94, 13.62], [-5.83, 3.89, 13.62], [3.88, 7.78, 14.98], [-5.83, 3.9, 16.36], [-3.88, 5.84, 16.36], [-5.83, 5.83, 17.69], [-0.16, 1.87, 19.11], [-5.93, 4.03, 19.1], [1.94, 5.83, 6.92], [0.0, 5.83, 8.13], [1.95, 7.78, 8.13], [0.0, 3.89, 9.52], [-5.83, 7.77, 10.88], [-0.0, 5.83, 10.88], [1.94, 5.83, 12.24], [-0.0, 5.83, 13.62], [1.94, 3.89, 13.62], [0.01, 3.88, 14.97], [-5.83, 7.77, 16.37], [-3.88, 9.72, 16.38], [1.97, 5.77, 17.73], [0.05, 5.58, 19.06], [-5.72, 7.62, 19.1], [-1.94, 1.94, 6.92], [-3.89, 1.94, 8.13], [-1.94, 3.89, 8.13], [0.0, 7.78, 9.52], [1.94, 7.77, 10.88], [-0.0, 9.72, 10.88], [-1.94, 1.94, 12.24], [-3.89, 1.94, 13.62], [1.94, 7.78, 13.62], [0.0, 7.78, 14.97], [1.94, 7.76, 16.37], [-0.01, 1.94, 16.37], [-2.01, 1.9, 17.67], [-3.91, 2.23, 19.08], [1.75, 7.73, 19.09], [-1.27, 1.98, 31.23], [-1.92, 3.93, 31.48], [0.68, 9.11, 29.43], [-1.26, 1.98, 29.32], [-1.27, 1.98, 27.28], [0.67, 9.11, 27.28], [0.82, 9.07, 25.29], [-1.23, 2.08, 25.27], [-1.31, 1.86, 23.27], [0.6, 9.09, 23.24], [0.93, 9.09, 21.31], [-1.19, 2.02, 21.16], [0.02, 4.57, 31.23], [-0.62, 6.52, 31.48], [-1.91, 3.93, 29.43], [0.03, 4.58, 29.32], [0.03, 4.58, 27.28], [-1.92, 3.93, 27.28], [-1.9, 4.1, 25.34], [0.03, 4.5, 25.21], [-0.06, 4.62, 23.14], [-1.93, 3.87, 23.27], [-2.0, 3.96, 21.29], [-0.08, 4.71, 21.04], [1.32, 7.17, 31.23], [0.68, 9.11, 31.48], [-0.61, 6.52, 29.43], [1.33, 7.17, 29.32], [1.32, 7.17, 27.28], [-0.62, 6.52, 27.28], [-0.71, 6.37, 25.35], [1.24, 7.14, 25.25], [1.44, 7.29, 23.25], [-0.61, 6.54, 23.25], [-0.89, 6.5, 21.31], [1.32, 7.22, 21.16], [-6.46, 4.57, 31.23], [0.68, 2.63, 31.48], [3.27, 7.82, 29.43], [-6.45, 4.58, 29.32], [-6.45, 4.58, 27.28], [3.27, 7.82, 27.28], [3.12, 7.88, 25.21], [-6.52, 4.46, 25.27], [-6.44, 4.68, 23.31], [3.35, 7.77, 23.12], [3.4, 7.83, 21.04], [-6.39, 4.45, 21.15], [-5.16, 7.17, 31.23], [1.97, 5.22, 31.48], [0.68, 2.63, 29.43], [-5.15, 7.17, 29.32], [-5.16, 7.17, 27.28], [0.67, 2.63, 27.28], [0.81, 2.55, 25.23], [-5.13, 7.25, 25.26], [-5.25, 7.04, 23.3], [0.61, 2.64, 23.19], [0.63, 2.97, 21.24], [-5.28, 7.22, 21.15], [-3.87, 9.76, 31.23], [3.27, 7.81, 31.48], [1.98, 5.22, 29.43], [-3.85, 9.76, 29.32], [-3.86, 9.76, 27.28], [1.97, 5.22, 27.28], [1.83, 5.29, 25.34], [-3.96, 9.81, 25.26], [-3.75, 9.64, 23.29], [1.95, 5.23, 23.24], [1.89, 5.39, 21.33], [-3.9, 9.73, 21.2], [-3.87, 3.28, 31.23], [-4.51, 5.22, 31.48], [-1.91, 10.41, 29.43], [-3.85, 3.28, 29.32], [-3.86, 3.28, 27.28], [-1.92, 10.41, 27.28], [-2.0, 10.23, 25.3], [-3.88, 3.28, 25.27], [-3.84, 3.26, 23.19], [-1.91, 10.41, 23.27], [-1.94, 10.16, 21.34], [-3.84, 3.09, 21.07], [-2.57, 5.87, 31.23], [-3.21, 7.81, 31.48], [-4.5, 5.22, 29.43], [-2.56, 5.87, 29.32], [-2.57, 5.87, 27.28], [-4.51, 5.22, 27.28], [-4.68, 5.28, 25.27], [-2.67, 5.92, 25.23], [-2.53, 5.83, 23.16], [-4.51, 5.19, 23.22], [-4.54, 4.86, 21.27], [-2.73, 5.79, 21.08], [-1.27, 8.46, 31.23], [-1.92, 10.41, 31.48], [-3.21, 7.82, 29.43], [-1.26, 8.46, 29.32], [-1.27, 8.46, 27.28], [-3.21, 7.82, 27.28], [-3.17, 7.95, 25.21], [-1.2, 8.4, 25.27], [-1.45, 8.42, 23.29], [-3.32, 7.72, 23.11], [-3.4, 7.73, 21.01], [-1.36, 8.36, 21.16]], "relaxed_positions_A": [[-1.94, 5.83, 6.92], [-3.89, 5.83, 8.13], [-1.94, 7.78, 8.13], [-3.89, 3.89, 9.52], [-1.94, 3.89, 10.88], [-3.89, 5.83, 10.88], [-1.94, 5.83, 12.24], [-3.89, 5.83, 13.62], [-1.94, 3.89, 13.62], [-3.9, 3.9, 14.97], [-1.95, 3.89, 16.26], [0.02, 5.82, 16.35], [-1.87, 5.87, 17.66], [-3.71, 5.88, 19.07], [-1.92, 3.89, 18.87], [-1.94, 9.72, 6.92], [-3.89, 9.72, 8.13], [-5.83, 3.89, 8.13], [-3.89, 7.78, 9.52], [-1.94, 7.77, 10.88], [-3.89, 9.72, 10.88], [-1.94, 9.72, 12.24], [-3.89, 9.72, 13.62], [-1.94, 7.78, 13.62], [-3.88, 7.77, 14.98], [-1.94, 7.8, 16.37], [-0.02, 9.73, 16.35], [-1.95, 9.78, 17.73], [-3.89, 9.72, 19.11], [-1.71, 7.81, 19.08], [-5.83, 5.83, 6.92], [0.0, 1.94, 8.13], [-5.83, 7.78, 8.13], [-7.77, 3.89, 9.52], [-5.83, 3.89, 10.88], [-0.0, 1.94, 10.88], [-5.83, 5.83, 12.24], [0.0, 1.94, 13.62], [-5.83, 3.89, 13.62], [3.88, 7.78, 14.98], [-5.84, 3.9, 16.38], [-3.87, 5.84, 16.37], [-5.83, 5.83, 17.72], [-0.18, 1.88, 19.08], [-5.94, 4.02, 19.13], [1.94, 5.83, 6.92], [0.0, 5.83, 8.13], [1.95, 7.78, 8.13], [0.0, 3.89, 9.52], [-5.83, 7.77, 10.88], [-0.0, 5.83, 10.88], [1.94, 5.83, 12.24], [0.0, 5.83, 13.62], [1.94, 3.89, 13.62], [0.01, 3.88, 14.97], [-5.83, 7.76, 16.37], [-3.89, 9.72, 16.37], [1.96, 5.77, 17.72], [0.06, 5.54, 19.09], [-5.72, 7.64, 19.12], [-1.94, 1.94, 6.92], [-3.89, 1.94, 8.13], [-1.94, 3.89, 8.13], [0.0, 7.78, 9.52], [1.94, 7.77, 10.88], [-0.0, 9.72, 10.88], [-1.94, 1.94, 12.24], [-3.89, 1.94, 13.62], [1.94, 7.78, 13.62], [0.0, 7.77, 14.97], [1.94, 7.75, 16.37], [-0.01, 1.94, 16.37], [-2.02, 1.91, 17.67], [-3.94, 2.24, 19.09], [1.72, 7.74, 19.09], [-1.31, 1.95, 31.26], [-1.95, 3.89, 31.5], [0.64, 9.08, 29.45], [-1.3, 1.95, 29.34], [-1.31, 1.95, 27.31], [0.64, 9.08, 27.31], [0.79, 9.01, 25.34], [-1.25, 2.04, 25.29], [-1.3, 1.86, 23.26], [0.6, 9.06, 23.27], [0.93, 9.1, 21.35], [-1.15, 1.99, 21.12], [-0.02, 4.54, 31.26], [-0.66, 6.48, 31.5], [-1.95, 3.89, 29.45], [-0.0, 4.54, 29.34], [-0.01, 4.54, 27.31], [-1.96, 3.89, 27.31], [-1.89, 4.06, 25.32], [0.05, 4.45, 25.25], [-0.01, 4.57, 23.18], [-1.95, 3.87, 23.27], [-1.95, 3.88, 21.29], [-0.05, 4.7, 21.06], [1.28, 7.13, 31.26], [0.64, 9.07, 31.5], [-0.65, 6.48, 29.45], [1.29, 7.13, 29.34], [1.28, 7.13, 27.31], [-0.66, 6.48, 27.31], [-0.76, 6.28, 25.37], [1.19, 7.05, 25.3], [1.42, 7.23, 23.33], [-0.64, 6.49, 23.27], [-0.94, 6.45, 21.34], [1.35, 7.22, 21.19], [-6.5, 4.54, 31.26], [0.64, 2.59, 31.5], [3.23, 7.78, 29.45], [-6.48, 4.54, 29.34], [-6.49, 4.54, 27.31], [3.23, 7.78, 27.31], [3.05, 7.86, 25.22], [-6.57, 4.42, 25.33], [-6.47, 4.59, 23.39], [3.32, 7.75, 23.11], [3.42, 7.79, 21.01], [-6.38, 4.49, 21.18], [-5.2, 7.13, 31.26], [1.93, 5.19, 31.5], [0.64, 2.6, 29.45], [-5.19, 7.13, 29.34], [-5.2, 7.13, 27.31], [0.64, 2.6, 27.31], [0.82, 2.51, 25.29], [-5.09, 7.19, 25.3], [-5.24, 7.14, 23.33], [0.62, 2.6, 23.24], [0.6, 2.9, 21.31], [-5.29, 7.18, 21.17], [-3.9, 9.72, 31.26], [3.23, 7.78, 31.5], [1.94, 5.19, 29.45], [-3.89, 9.72, 29.34], [-3.9, 9.72, 27.31], [1.93, 5.19, 27.31], [1.92, 5.17, 25.28], [-3.95, 9.8, 25.32], [-3.83, 9.64, 23.37], [1.94, 5.23, 23.22], [1.96, 5.38, 21.29], [-3.88, 9.71, 21.2], [-3.9, 3.24, 31.26], [-4.55, 5.19, 31.5], [-1.95, 10.37, 29.45], [-3.89, 3.24, 29.34], [-3.9, 3.24, 27.31], [-1.96, 10.37, 27.31], [-1.98, 10.21, 25.28], [-3.91, 3.25, 25.29], [-3.88, 3.23, 23.21], [-1.94, 10.36, 23.24], [-1.95, 10.17, 21.3], [-3.85, 3.07, 21.07], [-2.61, 5.83, 31.26], [-3.25, 7.78, 31.5], [-4.54, 5.19, 29.45], [-2.6, 5.84, 29.34], [-2.6, 5.84, 27.31], [-4.55, 5.19, 27.31], [-4.71, 5.22, 25.3], [-2.71, 5.9, 25.26], [-2.59, 5.83, 23.22], [-4.55, 5.19, 23.25], [-4.5, 4.87, 21.32], [-2.75, 5.77, 21.09], [-1.31, 8.43, 31.26], [-1.95, 10.37, 31.5], [-3.25, 7.78, 29.45], [-1.3, 8.43, 29.34], [-1.31, 8.43, 27.31], [-3.25, 7.78, 27.31], [-3.17, 7.93, 25.2], [-1.2, 8.36, 25.32], [-1.43, 8.38, 23.36], [-3.31, 7.74, 23.08], [-3.41, 7.74, 20.97], [-1.36, 8.32, 21.18]], "largest_force_eV_per_A": 0.076}, "run_times": ["structure search with the learned potential PET-MAD and D3 (183 atoms): 603 s on 16 vCPUs (AMD EPYC).", "r²SCAN+rVV10 relaxation of a slab in our DFT code, 3 runs (75 to 183 atoms): 42 to 879 s each on 16 vCPUs (AMD EPYC, Intel Xeon).", "r²SCAN+rVV10 single point of a slab in our DFT code, 3 runs (75 to 183 atoms): 61 to 488 s each on 16 vCPUs (AMD EPYC, Intel Xeon)."]}